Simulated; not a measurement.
{"formula": "Ca2IrZn", "space_group": "Amm2", "property": "electric field gradients and quadrupole couplings", "method": {"name": "r²SCAN", "program": "dft", "known_error": "These runs use's own PAW data, which differ from the ground state's."}, "notes": ["The gradients are for atoms at rest. Vzz is the tensor's principal value of largest size. A coupling is the size of eQVzz/h, for the isotope's tabulated quadrupole moment Q (Stone, IAEA, INDC(NDS)-0833, 2021). A site's number counts its element's sites in the structure's order.", "Spin–orbit coupling is left out, which can move the gradients at and beside Ir. In our tests it moved some heavy elements' by next to nothing, and Bi's in Bi₂Se₃ by over half."], "caution": "Some of these results are doubtful; see the notes after them.", "structure": {"cell": {"a": 4.255, "b": 4.244, "c": 10.541}, "sites": [["Ca", "2a", 0, 0, 0], ["Ca", "2b", 0.5, 0, 0.2834], ["Ir", "2a", 0, 0, 0.7011], ["Zn", "2b", 0.5, 0, 0.5833]], "relaxed_in": "r²SCAN", "starting_structure": "a calculated one from the Alexandria database"}, "values": {"sites": {"Ca1": {"Vzz_1e21_V_per_m2": 2.51, "asymmetry": 0.43, "isotope": "43Ca", "quadrupole_coupling_size_MHz": 2.48, "highest_NQR_line_MHz": 0.52}, "Ca2": {"Vzz_1e21_V_per_m2": 1.83, "asymmetry": 0.91, "isotope": "43Ca", "quadrupole_coupling_size_MHz": 1.8, "highest_NQR_line_MHz": 0.352}, "Ir": {"Vzz_1e21_V_per_m2": 8.16, "asymmetry": 0.4, "Vzz_axis": "along b", "isotope": "191Ir", "quadrupole_coupling_size_MHz": 161, "highest_NQR_line_MHz": 82.6}, "Zn": {"Vzz_1e21_V_per_m2": -7.98, "asymmetry": 0.49, "isotope": "67Zn", "quadrupole_coupling_size_MHz": 23.5, "highest_NQR_line_MHz": 6.77}}}, "ground_state": {"method": "r²SCAN", "program": "dft", "energy_above_hull_meV_per_atom": 46, "magnetic_order": "none"}, "notes_on_the_results": {"notes": ["By Löwdin's projections in the DFT code, Ir's d orbitals hold 8.51 electrons, and dxy + dx²−y² − (dxz + dyz)/2 − dz² is −0.07, with z along the axis of Vzz. These counts move charge from anions to cations, so they compare only between sites with like neighbours, and to about 0.03 electron. A positive imbalance makes Vzz more positive, but uneven p orbitals, which aren't counted, often outweigh it.", "The gradient at Ir is less sure than the known error says.", "At Ca1, Ca2 and Zn, a coarser mesh of k-points may change the gradient by up to a quarter, or by 0.04 × 10²¹ V/m² where it is small.", "Where the asymmetry is near 1, Vzz's sign and axis say little."]}, "run_times": {"this_property": ["r²SCAN single point with electric field gradients (4 atoms, 10,880 k-points): 4.5 min on 4 vCPUs (Intel Xeon).", "r²SCAN single point with electric field gradients on a coarser k-mesh as a check (4 atoms, 4,320 k-points): 64 s on 4 vCPUs (Intel Xeon).", "r²SCAN single point (4 atoms, 2,304 k-points): 37 s on 4 vCPUs (AMD EPYC).", "Together these used 25 vCPU-minutes."]}}